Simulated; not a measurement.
{"material": "amorphous Zn₇₀Sn₃₀ oxide", "nominal_atomic_percent": {"O": 56.52, "Sn": 13.04, "Zn": 30.43}, "how_its_cells_were_made": "The learned potential PET-MAD-S 1.6 cooled 6 melts of about 100 atoms (starting temperature 3100 to 3500 K) at 68 to 670 K/ps, with its pressure corrected to DFT's, to 45% of their starting temperature, and then to 300 K in a few ps. VASP, in r²SCAN+rVV10 without spin, then relaxed each glass's atoms and volume at 0 K. Springs kept the hot anions from pairing. So fast a quench leaves more disorder than a real glass has, and the composition may really crystallise or unmix.", "cell": "Number 1 of 6. One cell's values scatter about the glass's.", "atoms_in_the_cell": {"O": 56, "Sn": 13, "Zn": 30}, "structure": {"method": "A learned potential's quench, last relaxed in r²SCAN+rVV10 by our DFT code.", "cubic_cell_side_angstrom": 10.749, "positions_angstrom": {"O": [[9.0, 4.44, 3.33], [2.91, 10.07, 8.56], [3.87, 6.15, 5.79], [9.62, 5.78, 8.81], [7.28, 0.07, 6.26], [0.48, 8.06, 8.82], [8.58, 8.23, 8.4], [2.2, 5.23, 9.68], [4.03, 3.45, 4.19], [5.22, 3.83, 6.88], [5.93, 8.48, 5.51], [8.69, 0.41, 9.08], [0.79, 3.05, 1.72], [0.23, 9.61, 4.25], [10.72, 2.73, 9.24], [5.94, 9.33, 8.38], [5.13, 7.5, 0.28], [10.24, 1.97, 6.13], [3.54, 7.19, 8.49], [6.31, 4.81, 2.38], [5.16, 0.81, 4.02], [8.18, 10.33, 3.55], [1.88, 4.22, 7.0], [0.53, 0.05, 9.83], [6.38, 5.78, 8.35], [10.52, 6.77, 3.53], [3.03, 4.3, 1.75], [10.64, 10.21, 7.24], [3.91, 1.88, 1.79], [8.15, 7.47, 3.08], [7.84, 6.45, 0.43], [2.66, 8.65, 3.3], [8.9, 7.75, 5.84], [2.04, 1.05, 4.22], [4.5, 6.85, 3.08], [6.88, 5.78, 4.96], [7.83, 3.56, 10.16], [4.31, 10.18, 0.55], [5.5, 9.42, 2.71], [7.98, 3.11, 7.56], [7.17, 2.57, 4.71], [4.52, 1.16, 6.57], [9.33, 1.26, 0.95], [2.4, 2.06, 10.1], [1.59, 0.43, 1.38], [1.37, 3.98, 4.18], [9.91, 5.26, 6.13], [9.57, 8.86, 0.64], [5.13, 4.3, 10.16], [3.17, 9.2, 6.03], [6.73, 2.07, 1.57], [6.03, 1.71, 9.25], [1.15, 7.34, 6.37], [6.95, 10.46, 0.55], [10.68, 5.66, 1.08], [2.32, 8.46, 0.46]], "Sn": [[5.41, 0.57, 1.88], [9.39, 7.03, 1.52], [5.34, 2.49, 5.37], [0.41, 1.74, 0.27], [10.14, 6.97, 7.32], [7.67, 1.51, 10.51], [2.43, 2.63, 2.96], [6.32, 3.65, 8.57], [8.81, 5.97, 4.63], [2.49, 10.44, 10.42], [9.84, 9.48, 9.37], [3.96, 8.29, 1.73], [6.45, 10.08, 4.5]], "Zn": [[7.35, 8.84, 7.0], [6.41, 6.65, 3.22], [5.91, 9.13, 10.29], [8.63, 10.27, 1.68], [4.71, 6.17, 9.63], [1.97, 7.19, 9.79], [5.87, 0.44, 7.8], [7.47, 3.32, 2.97], [0.19, 0.34, 5.43], [1.58, 4.88, 0.65], [10.26, 1.24, 8.03], [3.38, 0.2, 5.34], [1.55, 10.22, 2.97], [3.86, 3.1, 0.23], [0.08, 4.65, 2.84], [4.48, 4.9, 2.77], [7.89, 6.59, 9.29], [8.28, 1.86, 6.11], [1.17, 7.8, 4.43], [5.7, 5.77, 6.44], [2.51, 6.12, 7.29], [4.04, 7.85, 4.84], [9.23, 8.85, 4.25], [6.84, 4.78, 0.59], [1.86, 3.48, 8.78], [9.3, 3.95, 8.74], [0.29, 3.72, 5.87], [2.9, 4.56, 5.33], [4.2, 8.84, 7.71], [1.58, 9.24, 7.33]]}}, "density": {"method": "The volume that VASP's r²SCAN+rVV10 gave after the learned potential's quench.", "known_error": "It was 4% from the measured density (root mean square) in 45 oxide glasses and dense films.", "g_per_cm3": 5.88}, "thermal_conductivity": {"method": "Calculated by the harmonic theory of Allen and Feldman, in r²SCAN+rVV10 without spin, by our plane-wave PAW DFT code. That relaxed the cell's atoms again at its volume, to 0.003 eV/Å, and found its force constants by perturbation theory, at 500 eV and Γ. They were interpolated to 4×4×4 wavevectors, with the long-ranged forces of the Born charges. A mode's diffusivity sums its couplings to the others by the heat flux, and we gave that sum's delta function a Gaussian's standard deviation of 0.99 meV, which is four spacings of the lower half of the modes. The modes have Bose–Einstein statistics, and the structure is frozen at every temperature. Anharmonicity, the long free paths of sound waves, any electrons' heat and a film's interfaces are left out.", "known_error": "It usually reads low, and it failed its check on films. For about 55 bulk oxide glasses at room temperature, it gave a median 0.8 of the measured value, and 0.65 to 1.1 for eight in ten. About a quarter of those were measured as diffusivities, which we multiplied by our own heat capacities. For 19 oxide and nitride films the median was 0.8 too, but that range was 0.5 to 1.6, and it predicted the changes between one laboratory's films no better than assuming none. In–Zn and In–Ga–Zn oxides read 0.45 to 0.75, and no oxide of Hf or Zr could be checked. Other temperatures are nearly unchecked, and the cold values can be much lower still, as Si₃N₄'s was at 100 K.", "at_300_k_w_per_m_k": 0.767, "along_x_y_and_z_at_300_k_w_per_m_k": [0.742, 0.734, 0.826], "by_temperature_w_per_m_k": {"100 K": 0.445, "150 K": 0.576, "200 K": 0.665, "250 K": 0.726, "300 K": 0.767, "400 K": 0.817, "500 K": 0.843, "600 K": 0.859}}, "dielectric_response": {"method": "Perturbation theory in r²SCAN+rVV10 by our DFT code, on a shifted 2×2×2 mesh, with the ions' part from the harmonic modes at Γ. One soft mode can dominate that part in a cell.", "known_error": "These weren't themselves checked against measurements. In 356 oxide cells both constants were a median 2% above those of a method in VASP, whose static constant erred by about 25% against measured oxides. That one was 1.6 to 1.8 times too high for five of nine films with much La or Zr, and only 0.4 to 0.6 of the four highest measured constants, those of Nb₂O₅, SrTa₂O₆, LaLuO₃ and a bismuth borate.", "electronic_dielectric_constant": 4.22, "static_dielectric_constant": 13.7, "mean_born_charges_e": {"O": -2.04, "Sn": 3.9, "Zn": 2.13}}, "notes_on_the_results": {"remarks": ["1 of the 6 melts showed Bragg peaks at first, and ended amorphous only when cooled again, faster."]}, "run_times": ["r²SCAN+rVV10 relaxation, perturbation theory with a field and Allen–Feldman sums in our DFT code (99 atoms): 676 s on 16 vCPUs (AMD EPYC)."]}